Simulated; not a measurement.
{"formula": "Cu2HgO4", "space_group": "I4_1/a", "property": "Bader charges", "method": {"name": "r²SCAN, with Bader's analysis of the density", "program": "our DFT code", "known_error": "In our tests on over 100 crystals, our DFT code's and VASP's mean charges of an element differed by 0.01 e in the median, and by about 0.3 e at most, in perchlorates, where our DFT code's match a calculation with all the electrons."}, "notes": ["A Bader charge is not an oxidation state: in a salt it's usually smaller, and in an alloy it also counts how the atoms share the space.", "Our own script averages the atoms' charges, and gives any maximum of the density on a bond between two like atoms of a non-metal or metalloid to those atoms.", "The values leave out spin–orbit coupling."], "caution": "The crystal's structure or ground state is in some doubt; see the notes after the results.", "values": {"mean_charges_e": {"Cu": 1.27, "Hg": 1.18, "O": -0.93}, "mean_basin_volumes_Å3": {"Cu": 8.9, "Hg": 16.6, "O": 10.8}}, "structure": {"origin_choice": 2, "cell": {"a": 5.762, "c": 9.348}, "sites": [["Cu", "8c", 0, 0, 0], ["Hg", "4b", 0, 0.25, 0.625], ["O", "16f", 0.1367, 0.0211, 0.824]], "relaxed_in": "r²SCAN", "starting_structure": "a calculated one, made by putting other elements into a structure from the Materials Project or the Crystallography Open Database and relaxing it with the learned potential PET-OMat"}, "ground_state": {"method": "r²SCAN", "program": "our DFT code", "energy_above_hull_meV_per_atom": 0, "magnetic_order": "none"}, "notes_on_the_results": {"notes": ["The remaining notes are on the crystal's structure and ground state.", "Learned potentials relaxed some other structures of this formula and put them higher, and DFT didn't calculate them, so one may still be lower.", "In r²SCAN, a gap as narrow as this crystal's is often half the real one, or less."]}, "run_times": {"this_property": ["Our DFT code, r²SCAN single point with Bader charges (14 atoms, 245 k-points): 25 s on 4 vCPUs (Intel Xeon)."]}}